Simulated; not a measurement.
{"property": "how strain changes a hop's barrier", "host": "zircon-type ZrSiO4", "formula": "ZrSiO4", "defect": "an interstitial F", "symbol": "F_i", "method": "Plane-wave PAW DFT, in a supercell of 180 sites with one k-point away from Γ, Gaussian smearing of 0.01 eV and no symmetry, at 0 K and without vibrations, dispersion or spin–orbit coupling. The starts are the lowest form and the highest saddle of the lowest path for long-range travel that a search with elastic bands had found in r²SCAN, without strain and with an older build. r²SCAN relaxed the atoms to 0.005 eV/Å without strain, and to 0.01 at each strain of the series. The saddle, to twice those forces, came from a minimum-mode search that tested its curvature and order once but not its ends, and was mostly followed by relaxations across that mode and our own Newton steps along it. HSE06, PBEsol and DD-r²SCAN each moved the atoms again, without strain. Each method has its own lattice and elastic constants, and its cutoff's middle is 570 eV in r²SCAN, 510 eV in HSE06, 510 eV in PBEsol and 570 eV in DD-r²SCAN. DD-r²SCAN is a dielectric-dependent global hybrid on r²SCAN, whose 25.7% of exact exchange is the inverse of r²SCAN's optical permittivity. Each relaxed cell was searched for lower electronic states. A strained one starts from the unstrained structure and magnetic order, so another form may come lower under strain. Dipoles come from the stress less the perfect supercell's, averaged over the defect's own symmetry. Charged formation energies have Kumagai and Oba's correction, with r²SCAN's static permittivity and its slope in the strain. Their dipoles take the band edge's own slope, in place of the program's estimated offset. A barrier is a plain difference of energies.", "known_error": "This kind missed its check against measurements. The main methods missed five measured migration volumes, all small, by 93% of their mean size on average. Only one was in a host with a gap, germanium, where r²SCAN has the right sign but over twice the size. No saddle's anisotropy was checked. A migration volume can depend on the supercell's size, mostly in oxides and Ge. In r²SCAN a larger supercell changed 13 of 77 migration volumes by over 10% and 0.5 Å³, with a median of 19% among those. Ten of them were among the 32 in oxides, and two among the five in Ge.", "definitions": "Strain and stress are positive in tension. The conventional cell's a lies along x and its b in the plane of x and y, and tensors are listed as xx, yy, zz, yz, xz and xy. The elastic dipole is minus the formation energy's slope in the strain, with the atoms' chemical potentials fixed. The relaxation volume is that energy's slope in the pressure, where 1 Å³ is 6.24 meV/GPa. It's the crystal's change of volume at a fixed number of sites. An atom's listed neighbours are only its nearest, and may leave out bonds that are over about a tenth longer. A charged defect's values depend on where its electrons go, and have the Fermi level tied to the valence band's top unless they name the conduction band. Where a strain splits either edge, dipoles and slopes take its mean. The barrier is the saddle's energy over the lowest form's, which needn't lie beside it, and leaves out the defect's formation. The migration dipole is the saddle's less the mean over the lowest form's orientations, and a positive migration volume means that pressure raises the barrier. Under biaxial strain the crystal is a film on the named plane with a free face, and under uniaxial stress a bar along the named direction with free sides, both by linear elasticity. Slopes are for the printed orientation under each equivalent plane or direction. The series takes at each sign the one that lowers the energy most, as if the defect could turn, and does so for the form and the saddle separately, so it gives the easiest copy of this hop, which needn't be enough for long-range travel. The barrier's slopes hold only while a strain splits the lowest form's orientations by less than kT.", "notes": ["In its lowest form the added F has taken a site of O, and the lattice nearby has made room for the O that it ousted.", "Another saddle on the path lay within 0.15 eV of this one, and could become the highest under strain.", "Another form lay within 0.15 eV of the lowest, and could fall below it under strain.", "This charge needn't be the stable one at a given Fermi level.", "Without strain, one such path runs only along one line, or any equivalent one, and the search found none as low that spreads further.", "HSE06 has no value for the saddle, since an atom moved 1.42 Å from r²SCAN's structure.", "PBEsol has no value for the saddle, since an atom moved 1.17 Å from r²SCAN's structure.", "DD-r²SCAN has no value for the saddle, since its spin was shared out differently."], "host_crystal": {"space_group": "I4_1/amd", "a_b_c_Å": {"r²SCAN": [6.623, 6.623, 5.988], "HSE06": [6.616, 6.616, 5.966], "PBEsol": [6.616, 6.616, 5.976], "DD-r²SCAN": [6.585, 6.585, 5.952]}, "volume_per_atom_Å3": {"r²SCAN": 10.94, "HSE06": 10.88, "PBEsol": 10.9, "DD-r²SCAN": 10.75}, "bulk_modulus_GPa": {"r²SCAN": 223, "HSE06": 223, "PBEsol": 217, "DD-r²SCAN": 238}, "elastic_constants_in_r²SCAN_GPa": {"C11": 417, "C12": 66, "C13": 154, "C33": 480, "C44": 110, "C66": 49}, "band_gap_eV": {"r²SCAN": 5.24, "HSE06": 6.49, "PBEsol": 4.7, "DD-r²SCAN": 7.79}, "gap_under_pressure_meV_per_GPa": {"r²SCAN": 27.6, "HSE06": 27.5, "PBEsol": 25.8, "DD-r²SCAN": 26.8}}, "lowest_form": {"charge": 1, "net_spin_μB": 0, "structure_in_r²SCAN": {"point_group_within_0.1_Å": "1", "in_words": "One F has 1 Si at 1.63 Å and 1 Zr at 2.33 Å, and lies 0.43 Å from a site of O, which in the perfect crystal has 3 neighbours at a mean 2.01 Å. One O has 1 O at 1.46 Å and 2 Zr at 2.16 to 2.19 Å, and lies 0.76 Å from a site of O, which in the perfect crystal has 3 neighbours at a mean 2.01 Å. One O has 1 O at 1.46 Å, 1 Si at 1.67 Å and 1 Zr at 2.33 Å, and lies 0.73 Å from a site of O, which in the perfect crystal has 3 neighbours at a mean 2.01 Å.", "nearest_atoms_Å": ["F 0.47 0.04 -1.82", "O -0.21 -0.53 0.39", "O -0.26 0.49 1.43", "Si 1.90 -0.02 -2.59", "Si -1.71 0.04 2.13", "Zr 1.88 -0.02 0.66", "Zr -1.75 -0.07 -1.09"]}, "Bader_charges_and_volumes_in_r²SCAN": "F -0.89 e and 11.9 Å³; O -0.67 e and 10.0 Å³; O -0.88 e and 10.5 Å³; the perfect host's O -1.52 e and 13.3 Å³; the perfect host's Si +3.32 e and 2.8 Å³; the perfect host's Zr +2.77 e and 9.6 Å³", "elastic_dipole_eV": {"r²SCAN": [14.8, 4.5, 17.5, 2.9, 0.2, 0.5], "HSE06": [16.6, 4.5, 19.8, 2.8, 0.2, 0.4], "PBEsol": [13.0, 4.0, 17.0, 2.8, 0.5, 0.5], "DD-r²SCAN": [16.3, 4.5, 19.1, 3.1, 0.2, 0.5]}, "relaxation_volume_Å3": {"r²SCAN": 8.1, "HSE06": 8.9, "PBEsol": 7.6, "DD-r²SCAN": 8.2}, "relaxation_volume_with_the_Fermi_level_at_the_conduction_band_Å3": {"r²SCAN": 12.6, "HSE06": 13.3, "PBEsol": 11.8, "DD-r²SCAN": 12.5}}, "saddle": {"charge": 1, "net_spin_μB": 0, "structure_in_r²SCAN": {"point_group_within_0.1_Å": "2", "in_words": "One F lies between the sites, with 2 O at 1.83 to 1.84 Å. The largest moments, in μB, are 0.34 on O and -0.34 on O.", "nearest_atoms_Å": ["F 0.00 0.00 0.00", "O 0.10 -1.81 0.22", "O 0.09 1.82 -0.23"]}, "Bader_charges_and_volumes_in_r²SCAN": "F -0.32 e and 8.8 Å³", "elastic_dipole_eV": {"r²SCAN": [12.3, 3.0, 7.1, 2.8, 0.0, 0.0]}, "relaxation_volume_Å3": {"r²SCAN": 5.4}, "relaxation_volume_with_the_Fermi_level_at_the_conduction_band_Å3": {"r²SCAN": 9.8}}, "hop": {"largest_moves_between_its_ends": "F by (0.0, 1.5, -1.1) Å", "barrier_eV": {"r²SCAN": 1.7}, "migration_dipole_eV": {"r²SCAN": [2.6, -6.7, -10.4, 2.8, 0.0, 0.0]}, "migration_volume_Å3": {"r²SCAN": -2.7}, "slopes_of_the_barrier": {"meV_per_%_of_biaxial_strain": {"(0 0 1)": {"r²SCAN": -26}}, "meV_per_%_of_strain_under_uniaxial_stress": {"[1 0 0]": {"r²SCAN": -61}, "[0 1 0]": {"r²SCAN": 36}}}, "classical_rates_with_an_assumed_prefactor_of_1e13_per_s": {"at_400_°C": {"log10_of_hops_per_s": {"r²SCAN": 0.3}, "factor_at_1_GPa_of_pressure": {"r²SCAN": 1.3}}}}, "agreement_of_the_methods": "No second method gave the same states, so these values aren't confirmed.", "series_in_r²SCAN": {"hydrostatic_pressure": {"volume_change_%": [-1.5, 0.0, 1.5], "pressure_GPa": [3.48, 0.0, -3.21], "lowest_form": {"mean_distance_from_F_to_its_1_nearest_Si_Å": [1.63, 1.628, 1.625]}, "saddle": {"mean_distance_from_F_to_its_2_nearest_O_Å": [1.831, 1.831, 1.833]}, "barrier_eV": [1.647, 1.698, 1.761]}, "biaxial_strain_on_(0 0 1)": {"strain_%": [-2.0, -1.0, 0.0, 1.0, 2.0], "stress_GPa": [-8.51, -4.05, 0.0, 3.64, 6.89], "volume_change_per_unit_strain": 1.36, "lowest_form": {"mean_distance_from_F_to_its_1_nearest_Si_Å": [1.629, 1.628, 1.628, 1.626, 1.623]}, "saddle": {"mean_distance_from_F_to_its_2_nearest_O_Å": [1.845, 1.837, 1.831, 1.83, 1.828]}, "barrier_eV": [1.751, 1.724, 1.698, 1.672, 1.647]}, "uniaxial_stress_along_[1 0 0]_unless_another_is_named": {"strain_%": [-1.0, 0.0, 1.0], "stress_GPa": [-3.81, 0.0, 3.53], "volume_change_per_unit_strain": 0.65, "lowest_form": {"direction": ["[0 1 0]", null, "[1 0 0]"], "mean_distance_from_F_to_its_1_nearest_Si_Å": [1.625, 1.628, 1.623]}, "saddle": {"direction": ["[0 1 0]", null, "[1 0 0]"], "mean_distance_from_F_to_its_2_nearest_O_Å": [1.834, 1.831, 1.83]}, "barrier_eV": [1.717, 1.698, 1.695]}}, "run_times": ["r²SCAN relaxation and search for lower states of the perfect supercell, in the DFT code (180 atoms): 416 s on 8 vCPUs (AMD EPYC).", "r²SCAN relaxation and search for lower states, in the DFT code (181 atoms): 350 s on 8 vCPUs (AMD EPYC 9755).", "r²SCAN relaxations and searches for lower states under strain of the perfect supercell, in the DFT code, 4 runs (180 atoms): 612 to 976 s each on 8 vCPUs (AMD EPYC).", "r²SCAN relaxations and searches for lower states under strain, in the DFT code (181 atoms): 2,495 s on 8 vCPUs (Intel Xeon).", "r²SCAN saddle search and search for lower states, in the DFT code (181 atoms): 3,072 s on 8 vCPUs (AMD EPYC 9755).", "r²SCAN saddle searches and searches for lower states under strain, in the DFT code (181 atoms): 4,031 s on 8 vCPUs (AMD EPYC 9755).", "HSE06 relaxation and search for lower states of the perfect supercell, in the DFT code (180 atoms): 40 s on one H100.", "HSE06 relaxation and search for lower states, in the DFT code (181 atoms): 37 s on one H100.", "HSE06 saddle search and search for lower states, in the DFT code (181 atoms): 321 s on one H100.", "PBEsol relaxation and search for lower states of the perfect supercell, in the DFT code (180 atoms): 130 s on 8 vCPUs (AMD EPYC).", "PBEsol relaxation and search for lower states, in the DFT code (181 atoms): 205 s on 8 vCPUs (AMD EPYC 9755).", "PBEsol saddle search and search for lower states, in the DFT code (181 atoms): 5,086 s on 8 vCPUs (Intel Xeon).", "DD-r²SCAN relaxation and search for lower states of the perfect supercell, in the DFT code (180 atoms): 60 s on one H100.", "DD-r²SCAN relaxation and search for lower states, in the DFT code (181 atoms): 54 s on one H100.", "DD-r²SCAN saddle search and search for lower states, in the DFT code (181 atoms): 58 s on one H100."]}